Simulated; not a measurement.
{"formula": "Pd4Au3Sn2", "space_group": "C2/m", "property": "orbital make-up of the electronic states", "method": {"name": "r²SCAN, with Löwdin's projections of the states", "program": "our DFT code", "known_error": "In our tests on 61 crystals, our DFT code and VASP agreed within 0.05 eV on a centre and 1 point on a share nine times in ten, but another choice of orbitals often changes a share by 10 to 60% of itself, and typically moves a centre by 0.1 eV, or by 0.3 for an early metal's d and 0.7 for a metal's p."}, "notes": ["Our DFT code projects the states on free atoms' orbitals, made orthogonal by Löwdin's method, and our own script averages over energy, so counts and shares are approximate.", "A shell's centre is the mean energy of the middle 80% of its filled states, over all its element's atoms, and its marks are the means around their 10% and 90% points. Its count includes its share of the bonds, so a formally empty shell has one too.", "Energies are from the Fermi level, and states are counted down to −12 eV, or −17 for Sn 5s and Sn 5p. A shell may have gaps between its marks, so its centre is a mean and needn't be a level. Weight in a distant band can pull a mark far out, and the centre too.", "Densities of states are of both spins, and are converged to about 5%, except beside narrow peaks and in dips. Those at the Fermi level are averaged over about 0.1 eV, so beside a steep edge they take in its tail.", "The rest of the states lies in shells that aren't named, such as most elements' outer s, or in no orbital, as between the atoms. Most metals' empty p shells aren't projected on, so their neighbours' counts and shares take in part of that weight.", "These states are calculated without spin–orbit coupling, which would split Au 5d and Sn 5p."], "structure": {"cell": {"a": 8.665, "b": 4.155, "c": 8.687, "beta": 102.44}, "sites": [["Pd", "4i", 0.0019, 0, 0.3217], ["Pd", "4i", 0.3301, 0, 0.1119], ["Au", "2a", 0, 0, 0], ["Au", "4i", 0.3392, 0, 0.4494], ["Sn", "4i", 0.3292, 0, 0.7802]], "relaxed_in": "r²SCAN", "starting_structure": "a calculated one from the Alexandria database"}, "values": {"filled_shells": {"Pd 4d": {"electrons_per_atom": 9.4, "centre_eV": -2.97, "lower_mark_eV": -5.3, "upper_mark_eV": -1.5}, "Au 5d": {"electrons_per_atom": 9.7, "centre_eV": -4.68, "lower_mark_eV": -6.1, "upper_mark_eV": -2.3}, "Sn 5s": {"electrons_per_atom": 1.4, "centre_eV": -8.11, "lower_mark_eV": -9.9, "upper_mark_eV": -1.9}, "Sn 5p": {"electrons_per_atom": 2.7, "centre_eV": -4.29, "lower_mark_eV": -6.8, "upper_mark_eV": -0.8}}, "states_at_the_fermi_level_per_eV_per_atom": 0.29, "mean_states_per_eV_per_atom_in_ranges_from_the_fermi_level": {"−1.5 to 0 eV": 0.47, "−0.3 to 0 eV": 0.31, "0 to 0.3 eV": 0.32, "0 to 1.5 eV": 0.33}, "shares_at_the_fermi_level_percent": {"Pd 4d": 33, "Sn 5p": 28, "Au 5d": 10, "Sn 5s": 7, "the rest": 21}, "states_at_the_fermi_level_per_eV_per_atom_of_its_element": {"Pd 4d": 0.22, "Au 5d": 0.092, "Sn 5s": 0.099, "Sn 5p": 0.37}}, "ground_state": {"method": "r²SCAN", "program": "our DFT code", "energy_above_hull_meV_per_atom": 35, "magnetic_order": "none"}, "notes_on_the_results": {"notes": ["Within 1.5 eV of the Fermi level the density of states, per eV and atom and averaged over about 0.1 eV, is highest (0.96) at the lower end of that range. Within 1.5 eV of the Fermi level it is lowest (0.28) at the upper end of that range."]}, "run_times": {"this_property": ["Our DFT code, r²SCAN single point with density of states (9 atoms, 500 k-points, 2,592-point k-mesh for the density of states): 46 s on 16 vCPUs (AMD EPYC)."]}}